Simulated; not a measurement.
{"formula": "La2NCl3", "space_group": "Ibam", "property": "surface energy and band edges", "of": {"face": "(1 1 0)", "termination": "half a plane of Cl, with Cl at 0.71 Å beneath it as cut"}, "method": {"name": "r²SCAN on a slab, with HSE06 for the band edges that are marked so", "program": "dft", "known_error": "In our tests on ten faces, ionisation energies were on average 0.4 eV off in HSE06 and 0.8 in r²SCAN, and up to 1.1 and 1.7 too low (MgO), and seven faces' affinities 0.3 and 0.4 eV off on average, and up to 0.9 and 1.2; the surface energy is untested."}, "notes": ["The band edges are the crystal's own, and leave out the face's states in the gap.", "The cut leaves half of one plane on each side, and a face that ends in a whole plane can have very different values.", "The cut breaks 12.6 La–Cl (3.02 to 3.04 Å) bonds per nm², for the two new faces together.", "The slab is bare and stoichiometric. A learned potential (PET-OMat) chose its cut and starting positions, from which r²SCAN relaxed it, with its middle held. A reconstruction may have been missed.", "The remaining notes are on the crystal's structure and ground state.", "The gap of a halide in r²SCAN is typically 25 to 35% too narrow, by our tests."], "caution": "The crystal's structure or ground state is in some doubt; see the notes after the results.", "values": {"surface_energy_J_per_m2": 0.38, "ionisation_energy_eV": 6.19, "electron_affinity_eV": 2.42, "ionisation_energy_hse06_eV": 6.68, "electron_affinity_hse06_eV": 2.21, "gap_at_face_eV": 3.63, "empty_surface_states_below_conduction_bottom_eV": 0.14, "tensile_surface_stress_averaged_over_directions_N_per_m": 0.3, "outer_atoms_move_out_from_slab_middle_A": {"Cl": -0.18}}, "structure": {"cell": {"a": 6.946, "b": 13.829, "c": 6.171}, "sites": [["La", "8j", 0.177, 0.0937, 0], ["N", "4a", 0, 0, 0.25], ["Cl", "4b", 0.5, 0, 0.25], ["Cl", "8j", 0.1886, 0.8031, 0]], "relaxed_in": "r²SCAN", "starting_structure": "a calculated one from the Materials Project", "slab": {"atoms": 36, "thickness_A": 18.6, "surface_cell": {"a": 6.17, "b": 8.33, "gamma": 68.3}}}, "ground_state": {"method": "r²SCAN", "program": "dft", "energy_above_hull_meV_per_atom": 0, "magnetic_order": "none"}, "notes_on_the_results": {"notes": ["The remaining notes are on the crystal's structure and ground state.", "Learned potentials relaxed some other structures of this formula and put them higher, and DFT didn't calculate them, so one may still be lower."]}, "run_times": {"this_property": ["The learned potential PET-OMat, first guess at the structure, which DFT may not use (12 atoms): 8 s on 4 vCPUs (AMD EPYC).", "The learned potential PET-OMat, screening and relaxations of candidate slabs, 3 runs (at most 128 atoms): from 29 s (1 face) to 5.8 min (12 faces) on 16 vCPUs, summing to 7.7 min.", "r²SCAN relaxation in a fixed cell, 6 runs (cell with vacuum): from 11 s (36 atoms, 9 k-points, 2 steps) to 19 s (36 atoms, 6 k-points, 6 steps) on 16 vCPUs (AMD EPYC), summing to 90 s.", "r²SCAN single point, 8 runs: from 12 s (12 atoms, 48 k-points) to 30 s (24 atoms, 12 k-points, cell with vacuum) on 4 vCPUs (AMD EPYC), summing to 2.5 min.", "r²SCAN single point, 4 runs (cell with vacuum): from 11 s (24 atoms, 9 k-points) to 16 s (36 atoms, 12 k-points) on 16 vCPUs (AMD EPYC), summing to 53 s.", "r²SCAN single point with band energies, 3 runs (36 atoms, cell with vacuum): from 27 s (12 k-points, bands at 16 k-points) to 44 s (12 k-points, bands at 20 k-points) on 16 vCPUs (AMD EPYC), summing to 1.8 min.", "r²SCAN single point with band energies, 2 runs (12 atoms, bands at 1 k-point): 5 s (16 k-points) and 7 s (32 k-points) on 4 vCPUs (AMD EPYC).", "HSE06 single point with band energies (12 atoms, 16 k-points, bands at 2 k-points): 12 s on 16 vCPUs (AMD EPYC).", "HSE06 single point, 3 runs (24 atoms, 4 k-points, cell with vacuum): 27 to 41 s each on 16 vCPUs, summing to 1.7 min.", "Together these used 3.9 vCPU-hours.", "These runs were for 3 cuts of its faces together."]}}